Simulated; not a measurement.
{"formula": "CuPtS2", "space_group": "Pmna", "property": "optical response and colour of a metal", "method": {"name": "r²SCAN", "program": "dft", "known_error": "In our tests on 21 metals, its reflectance near 633 nm missed the measured one by 4 percentage points in the median, but by 19 to 28 in copper, TiN and AuAl₂, and in an earlier test by 38 in VN."}, "notes": ["The spectrum is that of independent particles, without local fields or spin–orbit coupling. The free electrons' damping isn't calculated, but taken as 0.1 eV. The transitions between bands are smeared by 0.1 eV, and their lifetimes, which would smooth peaks and dips, are left out.", "A reflectance is a flat surface's at normal incidence, and the colour is that of its mirror reflection in daylight. They and ε are means over polarisations. The film is free-standing and has that mean ε, and the sunlight is AM1.5G. The sphere is far smaller than the wavelength, and a value for a range is a mean over photon energy. The dip is the lowest clear local minimum from 390 to 750 nm, and its place is only rough.", "r²SCAN puts the filled d bands of Cu too high, so any transitions from them begin too low, in a true metal by some tenths of an eV.", "The lowest plasmon is taken as the first energy at which ε₁ rises through zero with an ε₂ under 2, or under 5 if that zero is sharp. The strongest peak of energy loss can lie far higher."], "values": {"unscreened_plasma_energy_of_free_electrons_eV": 2.78, "least_unscreened_plasma_energy_over_polarisations_eV": 2.37, "polarisation_of_plasmon_and_onset": "along a", "lowest_plasmon_eV": 0.84, "interband_onset_eV": null, "width_of_clear_window_above_plasmon_eV": 0.0, "reflectance_percent": {"450 nm": 30, "550 nm": 39, "633 nm": 35, "650 nm": 34}, "permittivity_at_633_nm": {"ε1": 11, "ε2": 8.2}, "dip_in_reflectance": {"wavelength_nm": 460, "reflectance_percent": 30}, "interband_ε2": {"0.5 eV": 5.4, "0.75 eV": 3.7, "1 eV": 1.6, "1.25 eV": 3.6, "1.5 eV": 5.8, "2 eV": 8.7, "3 eV": 8.1, "5 eV": 5.1}, "colour_CIELAB": {"L*": 67, "a*": -3, "b*": 8, "C*": 9}, "sunlight_absorbed_by_an_opaque_piece_percent": 66, "daylight_through_a_10_nm_film_percent": 38, "width_of_hyperbolic_range_eV": 0.0, "absorption_of_a_small_sphere_in_water_um2_per_um3": {"400 to 700 nm": 11, "700 to 1350 nm": 3.7}, "mean_interband_ε2_from_800_to_2500_nm": 3.8}, "structure": {"cell": {"a": 6.089, "b": 4.822, "c": 4.979}, "sites": [["Cu", "2a", 0, 0, 0], ["Pt", "2c", 0.5, 0.5, 0], ["S", "4g", 0.25, 0.2448, 0.25]], "relaxed_in": "r²SCAN", "starting_structure": "a calculated one, made by putting other elements into a structure from the Materials Project or the Crystallography Open Database and relaxing it with the learned potential PET-OMat"}, "ground_state": {"method": "r²SCAN", "program": "dft", "energy_above_hull_meV_per_atom": 34, "magnetic_order": "none"}, "notes_on_the_results": {"notes": ["The free electrons' plasma energy is 2.78 eV (3.1 along a, 2.4 along b and 2.8 along c). The plasmon is given for light polarised along a, where the crystal conducts best. With the transitions between bands, the lowest plasmon lies at 0.84 eV, where that polarisation's ε₁ rises through zero and ε₂, with the free electrons' part, is 3.9. With such a loss a zero counts only if its width is under a fifth of its energy, and this one's width is 0.15 eV, which depends on the assumed damping. By axis, the lowest plasmons are: 0.84 eV along a, none under 8 eV (a zero at 0.74 eV is too damped) along b and none under 8 eV (a zero at 0.90 eV is too damped) along c.", "Up to 8 eV, the mean ε₂ of the transitions between bands has local peaks of 12 at 2.2 eV, 12 at 3.6 eV and 6.9 at 6.4 eV. For light polarised along a, the ε₂ of the transitions between bands is already over 1 at 0.3 eV, the lowest energy that is looked at, so no onset is given. It is over 1 at the plasmon, so no clear window, in which it would stay under 1, opens there.", "At 633 nm, by axis, ε is 13 + 11i along a, 12 + 8.4i along b and 8.2 + 5.1i along c. Depending on the polarisation, it reflects 40% along a, 37% along b and 28% along c, a contrast of 12 points.", "Between 0.5 and 5 eV, a small sphere of it in water absorbs with its most prominent peak at 4.80 eV, where its cross-section for each volume is 53 μm² per μm³ and ε is −1.8 + 5.9i for the polarisation that absorbs most. The sphere's plasmon needs ε₁ near −3.5 and a small ε₂.", "From 4.21 eV to 4.99 eV, ε₁ is negative for one polarisation and positive for another, and that is the widest of several such stretches. But to count as hyperbolic it has to be larger in size than ε₂ in both, and no such range is 0.05 eV wide. Within that stretch it comes nearest at 4.48 eV, where ε is −4.4 + 9.4i along a, 3.2 + 6.0i along b and 1.7 + 5.8i along c."]}, "run_times": {"this_property": ["r²SCAN single point with independent-particle optics (8 atoms, 420 k-points, 210-point k-mesh for the optics, 104 bands, k·p interpolation between the k-points): 56 s on 4 vCPUs (AMD EPYC)."]}}